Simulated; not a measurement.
{"formula": "Mg2Ag5Sn2", "space_group": "Amm2", "property": "orbital make-up of the electronic states", "method": {"name": "r²SCAN, with Löwdin's projections of the states", "program": "our DFT code", "known_error": "In our tests on 61 crystals, our DFT code and VASP agreed within 0.05 eV on a centre and 1 point on a share nine times in ten, but another choice of orbitals often changes a share by 10 to 60% of itself, and typically moves a centre by 0.1 eV, or by 0.3 for an early metal's d and 0.7 for a metal's p."}, "notes": ["Our DFT code projects the states on free atoms' orbitals, made orthogonal by Löwdin's method, and our own script averages over energy, so counts and shares are approximate.", "A shell's centre is the mean energy of the middle 80% of its filled states, over all its element's atoms, and its marks are the means around their 10% and 90% points. Its count includes its share of the bonds, so a formally empty shell has one too.", "Energies are from the Fermi level, and states are counted down to −12 eV, or −17 for Sn 5s and Sn 5p. A shell may have gaps between its marks, so its centre is a mean and needn't be a level. Weight in a distant band can pull a mark far out, and the centre too.", "Densities of states are of both spins, and are converged to about 5%, except beside narrow peaks and in dips. Those at the Fermi level are averaged over about 0.1 eV, so beside a steep edge they take in its tail.", "These states are calculated without spin–orbit coupling, which would split Sn 5p.", "The remaining notes are on the crystal's structure and ground state.", "r²SCAN puts grey tin, the reference for Sn, about 0.1 eV per atom too far below white tin, the metal (against the real difference in Mehl et al., arXiv:2010.07168). So a metal's formation energy can be about 0.1 eV too high for each Sn atom, as our fit to measured intermetallics also finds, with a wide scatter. That changes its energy above the hull only where elemental Sn is a competing phase."], "caution": "Some of these results are doubtful; see the notes after them.", "structure": {"cell": {"a": 8.389, "b": 4.622, "c": 9.292}, "sites": [["Mg", "4c", 0.296, 0, 0], ["Ag", "2a", 0, 0, 0.1346], ["Ag", "4c", 0.1772, 0, 0.7114], ["Ag", "4c", 0.3319, 0, 0.315], ["Sn", "2a", 0, 0, 0.436], ["Sn", "2b", 0.5, 0, 0.6157]], "relaxed_in": "r²SCAN", "starting_structure": "a calculated one from the Alexandria database"}, "values": {"filled_shells": {"Ag 4d": {"electrons_per_atom": 9.8, "centre_eV": -5.37, "lower_mark_eV": -6.4, "upper_mark_eV": -4.3}, "Sn 5s": {"electrons_per_atom": 1.7, "centre_eV": -7.48, "lower_mark_eV": -9.3, "upper_mark_eV": -2.2}, "Sn 5p": {"electrons_per_atom": 3.5, "centre_eV": -3.1, "lower_mark_eV": -6.3, "upper_mark_eV": -0.8}}, "states_at_the_fermi_level_per_eV_per_atom": 0.32, "mean_states_per_eV_per_atom_in_ranges_from_the_fermi_level": {"−1.5 to 0 eV": 0.28, "−0.3 to 0 eV": 0.3, "0 to 0.3 eV": 0.33, "0 to 1.5 eV": 0.31}, "shares_at_the_fermi_level_percent": {"Sn 5p": 28, "Sn 5s": 8, "Ag 4d": 7, "the rest": 58}, "states_at_the_fermi_level_per_eV_per_atom_of_its_element": {"Ag 4d": 0.04, "Sn 5s": 0.11, "Sn 5p": 0.4}}, "ground_state": {"method": "r²SCAN", "program": "our DFT code", "energy_above_hull_meV_per_atom": 108, "magnetic_order": "none"}, "notes_on_the_results": {"notes": ["Within 1.5 eV of the Fermi level the density of states, per eV and atom and averaged over about 0.1 eV, is highest (0.38) at the upper end of that range. Within 1.5 eV of the Fermi level it is lowest (0.22) at −0.85 eV.", "The rest of the states lies in shells that aren't named, such as most elements' outer s, or in no orbital, as between the atoms. At the Fermi level it is so large that the named shells are a poor description. Most metals' empty p shells aren't projected on, so their neighbours' counts and shares take in part of that weight."]}, "run_times": {"this_property": ["Our DFT code, r²SCAN single point with density of states (9 atoms, 405 k-points, 2,048-point k-mesh for the density of states): 1.7 min on 16 vCPUs (Intel Xeon)."]}}